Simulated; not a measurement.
{"formula": "In2SBr", "space_group": "C2/m", "property": "refractive index and optical absorption", "method": {"name": "r²SCAN+rVV10 by independent particles, moved to HSE06's gap, without excitons, local fields, phonons or spin–orbit coupling", "program": "dft", "known_error": "In our tests on 54 crystals with direct gaps over 1.2 eV, it missed the refractive index measured below the gap by 3% on average, while Abbe numbers were about a quarter too high, and absorption near the edge was often only half the measured."}, "notes": ["Local fields would lower the index and the absorption most for light polarised perpendicular to its layers. In our tests on four layered semiconductors, that index less the one within the layers was 0.2 to 0.6 too high, so a large birefringence may be half the real one, and a small one many times too small or of the wrong sign.", "The onsets share the error of HSE06's gap. In our tests on 150 semiconductors to which it gave 1 to 4 eV, HSE06 missed the measured gap by 0.3 eV on average, and was up to about 1 eV too narrow in ionic ones.", "Coordinates of k are in the reciprocal axes of the conventional cell.", "The remaining notes are on the crystal's structure and ground state.", "The gap in r²SCAN+rVV10 is typically 20 to 30% too narrow, by our tests."], "caution": "Some of these results are doubtful; see the notes after them.", "structure": {"cell": {"a": 11.149, "b": 3.972, "c": 10.651, "beta": 94.34}, "sites": [["In", "4i", 0.109, 0, 0.4454], ["In", "4i", 0.3386, 0, 0.9069], ["S", "4i", 0.2816, 0, 0.6381], ["Br", "4i", 0.0173, 0, 0.82]], "relaxed_in": "r²SCAN+rVV10", "starting_structure": "a calculated one from the Alexandria database"}, "values": {"refractive_index_at_long_wavelengths": 2.62, "electronic_permittivity": 6.88, "refractive_index_at_589_nm": 3.05, "refractive_index_at_589_nm_by_polarisation": {"along b": 2.83, "at 44° from a": 2.88, "at 39° from c": 3.43}, "birefringence_at_long_wavelengths": 0.28, "birefringence_at_589_nm": 0.605, "abbe_number": null, "onset_of_direct_absorption_at_1_per_μm_eV": 1.93, "onset_above_band_gap_eV": 0.15, "onset_of_direct_absorption_at_10_per_μm_eV": 2.64, "direct_absorption_at_589_nm_per_μm": 4.4, "efficiency_of_an_ideal_solar_cell_0.5_μm_thick_by_direct_absorption_percent": 21.6}, "ground_state": {"method": "r²SCAN+rVV10", "program": "dft", "energy_above_hull_meV_per_atom": 47, "magnetic_order": "none"}, "notes_on_the_results": {"notes": ["Every transition is moved up by 0.38 eV, which makes the least direct gap 1.93 eV, as in HSE06. The band gap in HSE06 is 1.78 eV, and without phonons nothing is absorbed between the two.", "The transition across r²SCAN+rVV10's least direct gap, at a point near k = (0.6, 0, 0.18), is allowed: its Kane energy 2|p|²/m is 2.14 eV, as a mean over polarisations.", "Some polarisation reaches 1 per μm at 1.93 eV, and at 2.46 eV all of them do, a spread of 0.54 eV. The first polarisation lies at 28° from c and the last along b, 90° apart.", "Up to 9 eV, the mean ε₂, smoothed by 0.1 eV, has peaks of 10 at 3.8 eV and 9.9 at 5.0 eV.", "Light of 589 nm lies above the direct gap, so the index there is the real part of a complex one, which we haven't tested and which can change fast with the wavelength. The mean index rises by 0.0995 from 656 to 486 nm, for an Abbe number of 20.6, which doesn't count, since the crystal absorbs at or near those wavelengths.", "Sunlight (AM1.5G) offers 20.2 mA/cm² above the band gap of 1.78 eV, of which a film 500 nm thick on a mirror, with no reflection at its front, absorbs 15.9 by direct transitions. With only the radiative loss of a perfect absorber with that gap, a film's efficiency would be 21.6%."]}, "run_times": {"this_property": ["HSE06 single point with band energies (8 atoms, 96 k-points, bands at 6 k-points): 21 s on 16 vCPUs (Intel Xeon).", "r²SCAN+rVV10 single point with independent-particle optics (8 atoms, 80 k-points, 40-point k-mesh for the optics, 81 bands, k·p interpolation between the k-points): 36 s on 4 vCPUs (Intel Xeon).", "r²SCAN+rVV10 single point with independent-particle optics (8 atoms, 80 k-points, 1 k-point for the optics, 16 empty bands): 22 s on 4 vCPUs (Intel Xeon).", "Together these used 9.5 vCPU-minutes."]}}